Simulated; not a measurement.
{"formula": "Tl2SrPaBr8", "space_group": "P2/m", "property": "band gap", "method": {"name": "HSE06, without phonons or spin–orbit coupling", "program": "dft", "known_error": "We have no test on such magnets, and in our tests on four magnetic dioxides of actinides HSE06 missed the measured gap by 0.3 eV on average."}, "notes": ["Spin–orbit coupling, which is left out, splits a partly filled f shell, and may change this gap markedly.", "Coordinates of k are in the reciprocal axes of the conventional cell.", "The remaining notes are on the crystal's structure and ground state.", "Few compounds of Pa have been made, so a missing competing phase is likelier than usual.", "A partly filled 5f shell has several states in r²SCAN, and a calculation can end in one that is up to 0.1 eV per atom above the lowest, with another gap and another ranking of the magnetic orders.", "r²SCAN puts the filled 5f levels of protactinium too high and the empty ones too low, so the real gap may be much wider than r²SCAN's, as it was by 1.5 to 2 eV in our tests of three dioxides.", "r²SCAN+rVV10 can choose the wrong magnetic order, or give one to a crystal that really has none."], "caution": "The crystal's structure or ground state is in some doubt; see the notes after the results.", "structure": {"cell": {"a": 7.57, "b": 9.051, "c": 6.739, "beta": 95.12}, "sites": [["Tl", "2i", 0, 0.2468, 0], ["Sr", "1g", 0.5, 0, 0.5], ["Pa", "1h", 0.5, 0.5, 0.5], ["Br", "2m", 0.2736, 0, 0.1167], ["Br", "2n", 0.3062, 0.5, 0.1349], ["Br", "4o", 0.2735, 0.2713, 0.6165]], "relaxed_in": "r²SCAN+rVV10", "starting_structure": "a calculated one from the Alexandria database"}, "values": {"band_gap_eV": 3.27, "gap_type": "direct", "valence_top_at": "zone-boundary point k = (0, 0.5, 0.5)", "conduction_bottom_at": "zone-boundary point k = (0, 0.5, 0.5)", "least_direct_gap_eV": 3.27, "band_gap_with_spin_orbit_eV": null}, "ground_state": {"method": "r²SCAN+rVV10", "program": "dft", "energy_above_hull_meV_per_atom": 86, "band_gap_eV": 1.16, "band_gap_with_spin_orbit_eV": 0.93, "magnetic_order": "ferromagnetic", "kind_of_order_is_decided_in_this_method": false}, "notes_on_the_results": {"notes": ["Both edges belong to the majority spin.", "The valence bands are as high at the zone-boundary point k = (0.5, 0, 0), to within 0.01 eV.", "HSE06 with spin–orbit coupling isn't set up here for magnets. The change that the coupling makes in r²SCAN+rVV10 would leave a gap of 3.04 eV, but what it does to this partly filled shell there needn't hold in HSE06.", "The remaining notes are on the crystal's structure and ground state.", "The crystal's relaxation moved far from the starting structure.", "Started from a learned potential's guess instead, DFT relaxes the crystal into another form, with space group P2/m and 37.65 Å³ per atom, which is 8 meV per atom lower, and which the energy above the hull doesn't count.", "The ground state's moments on protactinium are the spins alone, without the orbital moments that spin–orbit coupling brings. The real moments on protactinium, and their order, may be quite different, or they may vanish.", "The magnetic order is undecided, since the lowest states are too close to rank with confidence."]}, "run_times": {"this_property": ["HSE06 single point with band energies, 2 runs (12 atoms, 20 k-points, bands at 7 k-points, spin-polarised): 9.4 to 12 min each on 16 vCPUs (Intel Xeon).", "PBEsol+U single point, 2 runs (12 atoms, 8 k-points, spin-polarised): 18 to 36 s each on 4 vCPUs (Intel Xeon).", "PBEsol+U search for the lowest filling of the orbitals (12 atoms, 8 k-points, spin-polarised, light settings): 56 s on 4 vCPUs (Intel Xeon).", "Together these used 5.8 vCPU-hours."]}}